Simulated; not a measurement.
{"what": "The least recoil energy that knocks AlF off a surface, as in sputtering and in the ion step of plasma atomic layer etching", "surface": "a rearranged form of amorphous Al₂O₃ with F", "kick": "It's given to the group AlF, led by its Al, along the outward normal. All its atoms get the same velocity, whereas a real collision usually hits one. Of a recoil of the Al alone, only 59% would be the motion of the group as a whole, so its threshold could be quite different.", "series": "Other records change the material, its ending, the modifier, its coverage, the kicked atoms or the angle.", "method": "Born–Oppenheimer molecular dynamics in plane-wave PAW DFT, with r²SCAN in VASP, a cutoff of 400 eV and no dipole correction. It has Γ alone, Gaussian smearing of 0.08 eV, whose free energy it follows, and the PAW files Al, F, H and O.", "search": "The kicked atoms are given one common velocity, and the rest start still, at 0 K. Velocity Verlet moves them on VASP's forces, with no thermostat and a time step that keeps each move under about 0.1 Å. As bonds stretch, the electrons are solved again from spin-polarised starts, and a lower state is taken. A trial near the threshold then goes back to about where that state became the lower. The energy that it still gains is added to the outward motion of the kicked atoms and their ligands. A trial ends once the leading atom has turned back, or has come clear, with whatever it carries, by 2.5 Å more than the covalent radii's sum and at least 4 Å, or by 0.8 Å less once it's over the whole slab and pulled by under 0.2 eV/Å. One that does neither in 1.6 ps or 700 steps, or that nears the slab's next image, counts as not leaving. One that is clear counts as leaving if it has energy to spare. That is its kinetic energy along the normal, less the binding that remains and the numerical drift of the total energy, of which a hot molecule, or one with atoms that weren't kicked, is charged only its rise's share. The binding comes from the slab and the fragment calculated apart, each neutral and as it stands. Kicks are tried until one that takes it off and one that doesn't lie within 6%. That assumes that a stronger kick never does less, which can fail where the atom runs into others or can take them with it. Where that seemed likely, a weaker kick was tried too.", "limits": "This is one site and one direction, and counts only the first flight. What leaves is taken to be neutral, and the electrons stay in their lowest state that was found. Their total spin is free to change, which a real flight may be too quick for, and would then cost more. There are no vibrations, which would spread the threshold, and no spin–orbit coupling, which would lower it for a heavy open-shell atom. It isn't the ion energy at which sputtering begins, since an ion passes on only part of its energy, and that has to be turned outwards.", "check_against_measurements": "Three thresholds in r²SCAN were checked against electron-beam damage. A threshold's largest part is the energy to free an atom, which was checked by 24 elements' cohesive energies, without zero-point or spin–orbit terms. In r²SCAN those are a mean of 0.36 eV (6%) off, and the differences between elements 0.51 eV (25%), of which 94% have the right sign. The three thresholds meet the marks that were set beforehand, and those differences miss theirs, of 20%. Neither check has a surface of this sort, so it's unchecked.", "slab": "Al₃₆F₈H₆O₅₃, over 111 Å². The slab was cut from a glass that the learned potential PET-MAD-S 1.6 quenched from the melt, and that r²SCAN+rVV10 relaxed to zero stress. Its lower part is held, and carries three split water molecules. That potential placed the water, and annealed the slab, and r²SCAN+rVV10 then chose among several forms. The top's F atoms took the places of the hydroxyls from four split water molecules. This is one patch of 1.1 nm² of one glass, whose sites differ from each other and from other patches'. All that, and any count in its name, describes the surface as it was first made. A further search with nothing added, on learned potentials and then in DFT, found a rearranged form, which is the start here. Its energy against the first, in eV a cell, is -1.16 in r²SCAN+rVV10, -1.45 in RPBE and -1.20 in rev-vdW-DF2. Back bonds broken: 5 Al–O and 3 Al–F. New ones: 3 Al–F and 3 Al–O. Some F has gone into the slab, down to 3.6 Å under its top cation. A real surface needn't have this form. Its lattice is r²SCAN+rVV10's, from our DFT code. Its free atoms were relaxed in r²SCAN in VASP, to a largest force of 0.04 eV/Å.", "threshold_in_r²SCAN": {"eV": 17.8, "between_eV": [17.29, 18.28], "found": "as the middle of those two kicks, to within 2.8%", "the_Al_leaves_just_above_it_as": "AlF", "ratio_to_the_frozen_removal_energy": 1.64}, "the_kicked_atoms": {"about": "In r²SCAN, before the kick. Bonds are judged by distance, up to 1.25 times the covalent radii's sum, but none is counted between a compound's cations, and only one for an H on a non-metal. Bader's charges scatter by about 0.1 e between like atoms.", "kicked_mass_Da": 46.0, "depth_of_the_Al_under_the_highest_atom_Å": 1.4, "bonds_to_the_rest_Å": {"Al–O": [1.74, 1.8, 1.83]}, "bonds_within_the_group_Å": {"Al–F": [1.65]}, "Bader_charges_e": {"the_kicked_Al": 2.48, "the_whole_group": 1.63, "mean_of_the_atoms_that_hold_it": {"O": -1.64}}, "the_slab's_gap_on_these_k_points_eV": 4.74}, "frozen_removal_energy": {"about": "The energy to take the kicked atoms far away with every atom frozen, theirs and the slab's, as single points on the r²SCAN structure. The slab and the free atoms are each neutral, and each the lowest that a few starting spins led to. The other methods start from r²SCAN's electronic states, and only rVV10 has long-range dispersion. Nothing relaxes, so it's more than a desorption energy.", "eV": {"r²SCAN": 10.83, "r²SCAN+rVV10": 10.99, "PBEsol": 10.53, "RPBE": 9.38, "HSE06": 10.72}, "the_methods": "agree that it costs energy", "spread_eV": 1.62, "spread_%_of_r²SCAN's": 14.9, "moments_in_r²SCAN_μB": {"free AlF": 0, "the slab that is left": 2.0}}, "trials_in_r²SCAN": [{"kick_eV": 15.46, "outcome": "the Al turned back", "after_fs": 112, "steps_calculated": 59, "highest_rise_of_the_group's_centre_Å": 3.18, "drift_of_the_total_energy_%_of_the_kick": 1.6}, {"kick_eV": 17.29, "outcome": "the Al turned back", "after_fs": 122, "steps_calculated": 67, "highest_rise_of_the_group's_centre_Å": 3.69, "gained_by_changes_of_spin_state_eV": 0.04, "drift_of_the_total_energy_%_of_the_kick": 1.3}, {"kick_eV": 18.28, "outcome": "AlF leaves", "after_fs": 85, "steps_calculated": 60, "highest_rise_of_the_group's_centre_Å": 4.28, "kinetic_energy_along_the_normal_eV": 2.42, "binding_that_remains_eV": 0.24, "spare_eV": 2.05, "gained_by_changes_of_spin_state_eV": 0.05, "drift_of_the_total_energy_%_of_the_kick": 0.9}, {"kick_eV": 19.33, "outcome": "AlF leaves", "after_fs": 74, "steps_calculated": 55, "highest_rise_of_the_group's_centre_Å": 4.26, "kinetic_energy_along_the_normal_eV": 4.03, "binding_that_remains_eV": 0.27, "spare_eV": 3.65, "gained_by_changes_of_spin_state_eV": 0.05, "drift_of_the_total_energy_%_of_the_kick": 0.7}], "the_slowest_flight_that_left": {"about": "In r²SCAN, after the kick of 18.28 eV. The rise, the kinetic energy and the pull are along the normal, for the centre of mass of the kicked atoms with any ligands that hung on them, less any that have broken away. Their moment is that within the PAW spheres, which hold only part of it.", "columns": ["fs", "rise_Å", "kinetic_energy_eV", "the_cell's_potential_energy_eV", "pull_back_eV_per_Å", "moment_μB"], "rows": [[6.18, 0.53, 16.69, 1.56, 5.27, 0.0], [12.52, 1.04, 13.5, 4.32, 6.96, 0.0], [19.33, 1.52, 10.15, 6.99, 6.89, 0.0], [28.59, 2.06, 6.77, 9.53, 4.74, 0.16], [38.4, 2.55, 5.1, 10.86, 2.55, 0.32], [49.38, 3.03, 4.03, 11.77, 2.31, 0.29], [62.06, 3.51, 2.98, 12.12, 1.91, 0.29], [76.72, 4.0, 2.47, 12.61, 0.33, 0.15]], "hardest_pull_eV_per_Å": 7.04, "at_a_rise_of_Å": 1.2, "as_AlF_comes_clear": {"angle_from_the_normal_deg": 35, "kinetic_energy_of_its_sideways_motion_eV": 1.18, "kinetic_energy_of_its_rotation_and_vibration_eV": 0.23, "kinetic_energy_of_the_slab_eV": 1.94, "largest_move_of_an_atom_of_the_slab_Å": 0.83}}, "tests_of_the_method": {"The frozen removal energy in r²SCAN on a shifted 2×2 mesh": {"eV": 10.84, "difference_eV": 0.01, "difference_%": 0.0}}, "structure": {"about": "In Å, with atoms counted from 0.", "cell": [[10.363, 0.0, 0.0], [-0.074, 10.699, 0.0], [0.0, 0.0, 25.4]], "symbols": ["Al", "Al", "O", "O", "O", "Al", "O", "Al", "O", "O", "O", "Al", "O", "O", "O", "Al", "O", "Al", "Al", "Al", "Al", "O", "O", "O", "O", "Al", "O", "O", "O", "Al", "O", "Al", "O", "Al", "Al", "O", "O", "O", "O", "Al", "O", "O", "Al", "O", "H", "H", "O", "H", "H", "O", "H", "H", "Al", "Al", "O", "O", "O", "O", "O", "Al", "O", "Al", "Al", "O", "O", "Al", "O", "Al", "O", "Al", "Al", "O", "Al", "O", "Al", "O", "O", "Al", "Al", "O", "Al", "O", "O", "O", "Al", "O", "Al", "Al", "O", "O", "Al", "Al", "O", "O", "O", "F", "F", "F", "F", "F", "F", "F", "F"], "positions": [[1.776, 5.05, 4.104], [1.059, 2.227, 4.485], [7.309, 9.059, 3.923], [9.895, 2.857, 3.856], [2.843, 6.349, 4.106], [8.641, 10.293, 4.097], [2.407, 3.369, 4.13], [9.449, 4.684, 4.081], [7.394, 1.112, 4.008], [9.609, 8.793, 4.656], [0.419, 4.942, 5.326], [3.141, 7.388, 5.432], [5.21, 2.731, 4.013], [3.776, 9.044, 5.201], [1.708, 0.529, 4.281], [8.071, 7.672, 4.858], [9.387, 0.712, 5.424], [8.473, 2.212, 4.85], [3.864, 3.176, 5.336], [5.698, 9.097, 4.78], [2.936, 10.63, 5.5], [1.593, 7.613, 6.329], [4.031, 1.361, 5.509], [7.882, 4.029, 4.639], [8.667, 6.339, 3.703], [10.305, 8.272, 6.16], [9.011, 7.104, 6.36], [6.329, 7.542, 5.528], [4.096, 6.629, 6.674], [0.954, 4.024, 6.782], [0.801, 2.328, 6.245], [0.226, 0.58, 6.739], [2.728, 4.054, 6.619], [5.694, 1.061, 4.626], [6.879, 4.149, 6.114], [1.936, 10.629, 6.955], [9.971, 9.604, 7.252], [5.972, 10.427, 5.972], [5.134, 4.168, 6.174], [5.875, 6.843, 7.183], [7.274, 5.504, 7.122], [7.605, 2.534, 6.503], [4.009, 4.947, 7.604], [0.467, 5.129, 2.828], [0.559, 4.656, 2.0], [9.216, 6.821, 3.071], [5.081, 10.394, 3.52], [5.632, 10.403, 2.731], [5.85, 3.325, 3.611], [9.748, 10.666, 2.761], [9.607, 0.713, 2.198], [1.074, 0.032, 3.696], [8.891, 5.938, 7.686], [1.949, 7.225, 8.035], [10.119, 4.625, 7.927], [5.207, 5.763, 8.671], [2.472, 5.643, 8.563], [9.887, 1.321, 8.223], [0.261, 7.442, 8.69], [5.952, 10.183, 7.724], [2.327, 1.406, 9.437], [9.736, 4.351, 9.748], [2.55, 10.398, 8.685], [8.641, 5.891, 9.496], [2.71, 8.535, 8.901], [10.032, 9.144, 8.902], [6.325, 8.404, 8.232], [8.185, 1.786, 8.0], [0.599, 5.505, 10.536], [5.814, 2.834, 11.829], [0.463, 1.204, 9.764], [4.432, 10.56, 8.654], [5.068, 5.817, 10.424], [0.86, 10.187, 9.584], [3.581, 2.547, 9.855], [3.339, 4.043, 10.67], [8.795, 8.553, 10.0], [7.004, 8.412, 9.936], [2.828, 8.298, 10.676], [7.217, 0.479, 8.469], [8.932, 2.544, 12.015], [3.487, 6.651, 10.887], [9.433, 1.133, 10.956], [6.472, 6.938, 10.762], [2.317, 5.364, 10.32], [6.113, 4.517, 11.19], [4.944, -0.034, 10.424], [7.846, 10.913, 11.475], [4.881, 1.727, 10.744], [6.495, 9.962, 10.719], [9.962, 7.014, 10.425], [7.644, 5.523, 11.054], [8.774, 4.119, 11.288], [7.282, 1.835, 12.006], [3.63, 9.714, 11.137], [8.88, 6.652, 11.841], [1.113, 7.953, 11.174], [9.795, 2.575, 13.418], [4.32, 3.224, 8.436], [5.055, 3.026, 13.286], [8.34, 9.924, 12.709], [8.274, 3.189, 9.05], [10.861, 3.005, 10.037]], "held_atoms": [0, 1, 2, 3, 4, 5, 6, 7, 8, 9, 10, 11, 12, 13, 14, 15, 16, 17, 18, 19, 20, 21, 22, 23, 24, 25, 26, 27, 28, 29, 30, 31, 32, 33, 34, 35, 36, 37, 38, 39, 40, 41, 42, 43, 44, 45, 46, 47, 48, 49, 50, 51], "kicked_atoms": [80, 97], "direction_of_the_kick": [0, 0, 1], "moves_of_over_0.2_Å_by_the_end_of_the_trial_at_18.28_eV": {"O 60": [0.17, -0.04, 0.13], "Al 69": [0.26, 0.0, 0.45], "Al 74": [0.25, -0.03, 0.17], "Al 77": [0.05, 0.21, 0.15], "Al 80": [-0.84, -0.12, 4.16], "O 82": [0.02, -0.29, -0.04], "O 85": [0.14, 0.01, 0.15], "Al 86": [0.19, 0.07, 0.12], "Al 87": [0.25, 0.33, 0.72], "O 88": [0.3, 0.07, 0.22], "O 89": [0.2, 0.18, 0.21], "Al 91": [-0.02, 0.21, 0.14], "O 92": [0.13, 0.23, 0.27], "O 93": [0.17, 0.09, 0.67], "F 97": [-1.72, -0.11, 4.45], "F 99": [-0.1, 0.14, 0.15], "F 100": [-0.09, 0.01, 0.5], "F 101": [0.05, -0.22, 0.4]}}, "run_times": ["r²SCAN relaxation in VASP (103 atoms): 289 s on 32 vCPUs (Intel Xeon).", "single point in VASP (r²SCAN), 6 runs (101 to 103 atoms): 47 to 1,533 s each on 32 vCPUs (AMD EPYC, Intel Xeon).", "single points of a free atom or molecule in VASP, in several spin states (r²SCAN), 3 runs (2 atoms): 35 to 43 s each on 16 vCPUs (AMD EPYC, Intel Xeon).", "a leg of a r²SCAN trajectory in VASP, 5 runs (103 atoms): 1,200 to 4,812 s each on 32 vCPUs (AMD EPYC, Intel Xeon).", "single points in VASP (r²SCAN, r²SCAN+rVV10, PBEsol, RPBE), 2 runs (101 to 103 atoms): 62 to 218 s each on 32 vCPUs (AMD EPYC, Intel Xeon).", "single points of a free atom or molecule in VASP, in several spin states (r²SCAN, r²SCAN+rVV10, PBEsol, RPBE) (2 atoms): 57 s on 16 vCPUs (AMD EPYC).", "r²SCAN single point in VASP, with Bader's charges by critic2 (103 atoms): 87 s on 32 vCPUs (AMD EPYC).", "single points in VASP (r²SCAN, HSE06), 2 runs (101 to 103 atoms): 308 to 496 s each on 32 vCPUs (Intel Xeon).", "single points of a free atom or molecule in VASP, in several spin states (r²SCAN, HSE06) (2 atoms): 40 s on 16 vCPUs (Intel Xeon)."]}